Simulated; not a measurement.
{"material": "Zn₀.₉₃₇₅Cd₀.₀₆₂₅Te/InAs on InAs(110)", "family": "junctions between semiconductors of different families", "design": {"substrate": "InAs", "face": "110", "first": "Zn0.9375Cd0.0625Te", "second": "InAs"}, "junction": "Zn₀.₉₃₇₅Cd₀.₀₆₂₅Te/InAs on InAs(110)", "substrate": "InAs", "face": "110", "method": "VASP. Each layer is strained to the substrate's lattice and relaxed in r²SCAN+rVV10. Its band edges are HSE06's, plus the shift that spin–orbit coupling gives the valence edge in r²SCAN. A superlattice of the two, relaxed in r²SCAN, lines them up. An alloy's conduction edge is the centre of its lowest unfolded valley. Its valence edge comes from the centre of its cell's three top levels, split again by the standard three-band formula, with its parents' calculated splitting under this strain and the cell's own strength of spin–orbit coupling.", "check_against_measurements": {"summary": "Against 14 measured junctions between families, the barrier for holes missed by 0.38 eV on average and by up to 0.75. Ten have germanium or its tin alloy as one side, six of them from one laboratory, and all ten steps came out too large in size. Only two join a III–V to a II–VI, and both came out about 0.2 eV too small. The other two, with silicon and copper chloride, came out 0.6 eV too small, and silicon-rich layers were left out of these rules after that was seen. Ten were measured on (001), where the offset depends on the interface's make-up, and all were calculated on (110). Barriers for electrons missed by 0.34 on average, their changes were no better than predicting none, and the gaps weren't scored.", "properties": {"barrier for holes": {"bar": "missed, with values 0.38 eV off on average against a bar of 0.34, though its error in a change is 0.17 where predicting no change has 0.49", "least_change_taken_as_resolved": "0.65 eV"}}, "failed": {"barrier for electrons": "an error in a change of 0.34 eV, against a bar of 0.17 and 0.33 for predicting no change"}}, "limits": "The atoms are at rest and the interfaces abrupt. Each layer is taken as coherent and uniform, whether or not it could be grown so. This method's gaps are mostly too small, by up to about 0.3 eV in cubic III–V compounds, 0.5 in cubic II–VI ones and 0.9 in ZnO, so it can close a narrow gap that is really open. Real interfaces between families mix and dope each other, which is left out. Against the centre of the top levels in cells of 256 atoms, in r²SCAN without spin–orbit coupling, an alloy's valence edge was mostly within 0.04 eV, but up to 0.12 too low in alloys of very unlike anions, whose highest, partly localised level lay up to 0.18 above it. The small cell also mixes the valleys, so the conduction edge can lie 0.3 eV above the cell's lowest level, and is then uncertain by about 0.1.", "definition": "A barrier is the step in energy that a carrier meets in passing from the first layer into the second, as the mean of the superlattice's two interfaces. For electrons it is the second layer's conduction edge less the first's, and for holes the first layer's valence edge less the second's.", "barriers_eV": {"HSE06": {"electrons": -1.519, "holes": -0.262}, "HSE06 with spin–orbit coupling": {"electrons": -1.519, "holes": -0.101}}, "alignment_as_calculated": "of type I, with both carriers in the second layer, though its smaller barrier is near enough to zero for the method's error to change the type", "first_layer": {"material": "Zn0.9375Cd0.0625Te", "cell": "one special quasirandom structure of 32 atoms", "unstrained_a_by_Vegards_law_A": 6.114, "mean_strain_in_plane_percent": -0.46, "strain_along_growth_axis_percent": 0.32, "mean_tensile_stress_in_plane_GPa": -0.5, "mean_bond_lengths_A": {"Cd–Te": 2.774, "Zn–Te": 2.634}, "band_gap_eV": {"HSE06": 2.189, "HSE06 with spin–orbit coupling": 1.92}, "HSE06_valleys_above_conduction_edge_eV": {"Γ": [0.0], "L": [0.48, 0.48, 0.41, 0.41], "Δ": [0.76, 0.76, 0.71], "X": [0.83, 0.83, 0.75]}, "splitting_of_top_two_valence_bands_from_its_parents_under_this_strain_eV": 0.033, "small_cells_own_highest_level_above_the_valence_edge_eV": -0.002, "structure_before_relaxing": {"cell_A": [[8.607, 0.0, 0.0], [0.0, 12.172, 0.0], [0.0, 0.0, 8.67]], "symbols": ["Zn", "Te", "Zn", "Te", "Zn", "Te", "Zn", "Te", "Zn", "Te", "Zn", "Te", "Zn", "Te", "Zn", "Te", "Zn", "Te", "Zn", "Te", "Zn", "Te", "Zn", "Te", "Zn", "Te", "Zn", "Te", "Zn", "Te", "Cd", "Te"], "positions_A": [[0.0, 0.0, 1.084], [0.0, 1.522, 3.251], [2.152, 3.043, 3.251], [2.152, 4.564, 1.084], [0.0, 0.0, 5.419], [0.0, 1.522, 7.587], [2.152, 3.043, 7.587], [2.152, 4.564, 5.419], [0.0, 6.086, 1.084], [0.0, 7.608, 3.251], [2.152, 9.129, 3.251], [2.152, 10.65, 1.084], [0.0, 6.086, 5.419], [0.0, 7.608, 7.587], [2.152, 9.129, 7.587], [2.152, 10.65, 5.419], [4.303, 0.0, 1.084], [4.303, 1.522, 3.251], [6.455, 3.043, 3.251], [6.455, 4.564, 1.084], [4.303, 0.0, 5.419], [4.303, 1.522, 7.587], [6.455, 3.043, 7.587], [6.455, 4.564, 5.419], [4.303, 6.086, 1.084], [4.303, 7.608, 3.251], [6.455, 9.129, 3.251], [6.455, 10.65, 1.084], [4.303, 6.086, 5.419], [4.303, 7.608, 7.587], [6.455, 9.129, 7.587], [6.455, 10.65, 5.419]]}, "structure_after_relaxing": {"cell_A": [[8.607, 0.0, 0.0], [0.0, 12.172, 0.0], [0.0, 0.0, 8.674]], "symbols": ["Zn", "Te", "Zn", "Te", "Zn", "Te", "Zn", "Te", "Zn", "Te", "Zn", "Te", "Zn", "Te", "Zn", "Te", "Zn", "Te", "Zn", "Te", "Zn", "Te", "Zn", "Te", "Zn", "Te", "Zn", "Te", "Zn", "Te", "Cd", "Te"], "positions_A": [[0.025, 0.032, 1.089], [0.012, 1.543, 3.247], [2.152, 3.045, 3.256], [2.152, 4.534, 1.099], [0.026, 0.031, 5.403], [0.001, 1.522, 7.585], [2.152, 3.044, 7.595], [2.152, 4.532, 5.412], [0.016, 6.062, 1.11], [-0.0, 7.604, 3.255], [2.152, 9.133, 3.257], [2.152, 10.646, 1.084], [0.017, 6.06, 5.4], [0.094, 7.512, 7.591], [2.152, 9.132, 7.595], [2.152, 10.645, 5.425], [4.279, 0.032, 1.089], [4.292, 1.543, 3.247], [6.455, 3.048, 3.257], [6.455, 4.56, 1.089], [4.277, 0.031, 5.403], [4.303, 1.522, 7.585], [6.455, 3.048, 7.594], [6.455, 4.56, 5.422], [4.287, 6.062, 1.11], [4.304, 7.604, 3.255], [6.455, 9.131, 3.255], [6.455, 10.739, 1.179], [4.286, 6.06, 5.4], [4.21, 7.512, 7.591], [6.455, 9.138, 7.588], [6.455, 10.741, 5.323]]}}, "second_layer": {"material": "InAs", "cell": "four atoms", "unstrained_a_by_Vegards_law_A": 6.086, "mean_strain_in_plane_percent": 0.0, "strain_along_growth_axis_percent": -0.0, "mean_tensile_stress_in_plane_GPa": -0.0, "mean_bond_lengths_A": {"In–As": 2.635}, "band_gap_eV": {"HSE06": 0.407, "HSE06 with spin–orbit coupling": 0.3}, "HSE06_valleys_above_conduction_edge_eV": {"Γ": [-0.0], "L": [1.19, 1.19, 1.19, 1.19], "X": [1.74, 1.74, 1.74], "Δ": [1.8, 1.8, 1.8]}, "r2SCAN_splitting_of_top_two_valence_bands_eV": 0.0, "structure_before_relaxing": {"cell_A": [[4.303, 0.0, 0.0], [0.0, 6.086, 0.0], [0.0, 0.0, 4.303]], "symbols": ["In", "As", "In", "As"], "positions_A": [[0.0, 0.0, 1.076], [0.0, 1.522, 3.228], [2.152, 3.043, 3.228], [2.152, 4.564, 1.076]]}, "structure_after_relaxing": {"cell_A": [[4.303, 0.0, 0.0], [0.0, 6.086, 0.0], [0.0, 0.0, 4.303]], "symbols": ["In", "As", "In", "As"], "positions_A": [[0.0, 0.0, 1.076], [0.0, 1.522, 3.228], [2.152, 3.043, 3.228], [2.152, 4.564, 1.076]]}}, "superlattice_before_relaxing": {"cell_A": [[8.607, 0.0, 0.0], [0.0, 12.172, 0.0], [0.0, 0.0, 34.563]], "symbols": ["Zn", "Te", "Zn", "Te", "Zn", "Te", "Zn", "Te", "Zn", "Te", "Zn", "Te", "Zn", "Te", "Zn", "Te", "Zn", "Te", "Zn", "Te", "Zn", "Te", "Zn", "Te", "Zn", "Te", "Zn", "Te", "Zn", "Te", "Cd", "Te", "Zn", "Te", "Zn", "Te", "Zn", "Te", "Zn", "Te", "Zn", "Te", "Zn", "Te", "Zn", "Te", "Zn", "Te", "Zn", "Te", "Zn", "Te", "Zn", "Te", "Zn", "Te", "Zn", "Te", "Zn", "Te", "Zn", "Te", "Cd", "Te", "In", "As", "In", "As", "In", "As", "In", "As", "In", "As", "In", "As", "In", "As", "In", "As", "In", "As", "In", "As", "In", "As", "In", "As", "In", "As", "In", "As", "In", "As", "In", "As", "In", "As", "In", "As", "In", "As", "In", "As", "In", "As", "In", "As", "In", "As", "In", "As", "In", "As", "In", "As", "In", "As", "In", "As", "In", "As", "In", "As", "In", "As", "In", "As"], "positions_A": [[0.025, 0.032, 1.089], [0.012, 1.543, 3.247], [2.152, 3.045, 3.256], [2.152, 4.534, 1.099], [0.026, 0.031, 5.403], [0.001, 1.522, 7.585], [2.152, 3.044, 7.595], [2.152, 4.532, 5.412], [0.016, 6.062, 1.11], [8.607, 7.604, 3.255], [2.152, 9.133, 3.257], [2.152, 10.646, 1.084], [0.017, 6.06, 5.4], [0.094, 7.512, 7.591], [2.152, 9.132, 7.595], [2.152, 10.645, 5.425], [4.279, 0.032, 1.089], [4.292, 1.543, 3.247], [6.455, 3.048, 3.257], [6.455, 4.56, 1.089], [4.277, 0.031, 5.403], [4.303, 1.522, 7.585], [6.455, 3.048, 7.594], [6.455, 4.56, 5.422], [4.287, 6.062, 1.11], [4.304, 7.604, 3.255], [6.455, 9.131, 3.255], [6.455, 10.739, 1.179], [4.286, 6.06, 5.4], [4.21, 7.512, 7.591], [6.455, 9.138, 7.588], [6.455, 10.741, 5.323], [0.025, 0.032, 9.764], [0.012, 1.543, 11.922], [2.152, 3.045, 11.931], [2.152, 4.534, 9.774], [0.026, 0.031, 14.077], [0.001, 1.522, 16.259], [2.152, 3.044, 16.269], [2.152, 4.532, 14.086], [0.016, 6.062, 9.784], [8.607, 7.604, 11.929], [2.152, 9.133, 11.932], [2.152, 10.646, 9.759], [0.017, 6.06, 14.075], [0.094, 7.512, 16.265], [2.152, 9.132, 16.269], [2.152, 10.645, 14.1], [4.279, 0.032, 9.764], [4.292, 1.543, 11.922], [6.455, 3.048, 11.931], [6.455, 4.56, 9.764], [4.277, 0.031, 14.077], [4.303, 1.522, 16.259], [6.455, 3.048, 16.269], [6.455, 4.56, 14.096], [4.287, 6.062, 9.784], [4.304, 7.604, 11.929], [6.455, 9.131, 11.93], [6.455, 10.739, 9.854], [4.286, 6.06, 14.075], [4.21, 7.512, 16.265], [6.455, 9.138, 16.263], [6.455, 10.741, 13.998], [8.607, 0.0, 18.425], [8.607, 1.522, 20.577], [2.152, 3.043, 20.577], [2.152, 4.564, 18.425], [8.607, 0.0, 22.728], [8.607, 1.522, 24.88], [2.152, 3.043, 24.88], [2.152, 4.564, 22.728], [8.607, 0.0, 27.032], [8.607, 1.522, 29.183], [2.152, 3.043, 29.183], [2.152, 4.564, 27.032], [8.607, 0.0, 31.335], [8.607, 1.522, 33.487], [2.152, 3.043, 33.487], [2.152, 4.564, 31.335], [8.607, 6.086, 18.425], [8.607, 7.608, 20.577], [2.152, 9.129, 20.577], [2.152, 10.65, 18.425], [8.607, 6.086, 22.728], [8.607, 7.608, 24.88], [2.152, 9.129, 24.88], [2.152, 10.65, 22.728], [8.607, 6.086, 27.032], [8.607, 7.608, 29.183], [2.152, 9.129, 29.183], [2.152, 10.65, 27.032], [8.607, 6.086, 31.335], [8.607, 7.608, 33.487], [2.152, 9.129, 33.487], [2.152, 10.65, 31.335], [4.303, 0.0, 18.425], [4.303, 1.522, 20.577], [6.455, 3.043, 20.577], [6.455, 4.564, 18.425], [4.303, 0.0, 22.728], [4.303, 1.522, 24.88], [6.455, 3.043, 24.88], [6.455, 4.564, 22.728], [4.303, 0.0, 27.032], [4.303, 1.522, 29.183], [6.455, 3.043, 29.183], [6.455, 4.564, 27.032], [4.303, 0.0, 31.335], [4.303, 1.522, 33.487], [6.455, 3.043, 33.487], [6.455, 4.564, 31.335], [4.303, 6.086, 18.425], [4.303, 7.608, 20.577], [6.455, 9.129, 20.577], [6.455, 10.65, 18.425], [4.303, 6.086, 22.728], [4.303, 7.608, 24.88], [6.455, 9.129, 24.88], [6.455, 10.65, 22.728], [4.303, 6.086, 27.032], [4.303, 7.608, 29.183], [6.455, 9.129, 29.183], [6.455, 10.65, 27.032], [4.303, 6.086, 31.335], [4.303, 7.608, 33.487], [6.455, 9.129, 33.487], [6.455, 10.65, 31.335]]}, "superlattice_after_relaxing": {"cell_A": [[8.607, 0.0, 0.0], [0.0, 12.172, 0.0], [0.0, 0.0, 34.563]], "symbols": ["Zn", "Te", "Zn", "Te", "Zn", "Te", "Zn", "Te", "Zn", "Te", "Zn", "Te", "Zn", "Te", "Zn", "Te", "Zn", "Te", "Zn", "Te", "Zn", "Te", "Zn", "Te", "Zn", "Te", "Zn", "Te", "Zn", "Te", "Cd", "Te", "Zn", "Te", "Zn", "Te", "Zn", "Te", "Zn", "Te", "Zn", "Te", "Zn", "Te", "Zn", "Te", "Zn", "Te", "Zn", "Te", "Zn", "Te", "Zn", "Te", "Zn", "Te", "Zn", "Te", "Zn", "Te", "Zn", "Te", "Cd", "Te", "In", "As", "In", "As", "In", "As", "In", "As", "In", "As", "In", "As", "In", "As", "In", "As", "In", "As", "In", "As", "In", "As", "In", "As", "In", "As", "In", "As", "In", "As", "In", "As", "In", "As", "In", "As", "In", "As", "In", "As", "In", "As", "In", "As", "In", "As", "In", "As", "In", "As", "In", "As", "In", "As", "In", "As", "In", "As", "In", "As", "In", "As", "In", "As"], "positions_A": [[0.005, 0.087, 1.007], [0.005, 1.556, 3.216], [2.152, 3.059, 3.239], [2.152, 4.645, 1.132], [0.026, 0.065, 5.385], [-0.001, 1.532, 7.579], [2.152, 3.046, 7.582], [2.152, 4.536, 5.403], [0.001, 6.19, 1.012], [8.607, 7.622, 3.252], [2.152, 9.143, 3.288], [2.152, 10.707, 1.153], [0.02, 6.067, 5.386], [0.092, 7.527, 7.572], [2.152, 9.142, 7.584], [2.152, 10.677, 5.433], [4.298, 0.087, 1.007], [4.298, 1.556, 3.216], [6.455, 3.067, 3.268], [6.455, 4.64, 1.144], [4.277, 0.065, 5.385], [4.304, 1.532, 7.579], [6.455, 3.055, 7.589], [6.455, 4.574, 5.428], [4.303, 6.19, 1.012], [4.303, 7.622, 3.252], [6.455, 9.141, 3.242], [6.455, 10.713, 1.12], [4.284, 6.067, 5.386], [4.211, 7.527, 7.572], [6.455, 9.161, 7.558], [6.455, 10.772, 5.293], [0.025, 0.035, 9.756], [0.01, 1.56, 11.9], [2.152, 3.058, 11.922], [2.152, 4.542, 9.759], [0.023, 0.035, 14.038], [-0.003, 1.575, 16.198], [2.152, 3.121, 16.34], [2.152, 4.539, 14.085], [0.018, 6.068, 9.758], [8.608, 7.617, 11.898], [2.152, 9.142, 11.923], [2.152, 10.654, 9.752], [0.02, 6.065, 14.028], [0.095, 7.58, 16.188], [2.152, 9.233, 16.335], [2.152, 10.661, 14.088], [4.278, 0.035, 9.756], [4.293, 1.56, 11.9], [6.455, 3.064, 11.921], [6.455, 4.573, 9.752], [4.281, 0.035, 14.038], [4.306, 1.575, 16.198], [6.455, 3.137, 16.33], [6.455, 4.574, 14.088], [4.285, 6.068, 9.758], [4.302, 7.617, 11.898], [6.455, 9.138, 11.914], [6.455, 10.747, 9.839], [4.284, 6.065, 14.028], [4.208, 7.58, 16.188], [6.455, 9.235, 16.351], [6.455, 10.74, 13.995], [8.633, -0.06, 18.544], [8.615, 1.529, 20.624], [2.152, 3.049, 20.579], [2.152, 4.46, 18.367], [8.608, -0.02, 22.757], [8.608, 1.51, 24.903], [2.152, 3.035, 24.88], [2.152, 4.566, 22.735], [8.609, -0.008, 27.06], [8.608, 1.503, 29.218], [2.152, 3.027, 29.184], [2.152, 4.55, 27.037], [8.607, -0.008, 31.386], [8.608, 1.456, 33.571], [2.152, 2.946, 33.403], [2.152, 4.553, 31.331], [8.618, 5.962, 18.523], [8.606, 7.591, 20.585], [2.152, 9.118, 20.533], [2.152, 10.589, 18.347], [8.603, 6.081, 22.75], [8.606, 7.597, 24.905], [2.152, 9.119, 24.875], [2.152, 10.624, 22.709], [8.607, 6.073, 27.058], [8.607, 7.586, 29.217], [2.152, 9.112, 29.182], [2.152, 10.637, 27.033], [8.607, 6.075, 31.386], [8.606, 7.544, 33.567], [2.152, 9.03, 33.404], [2.152, 10.639, 31.332], [4.278, -0.06, 18.544], [4.295, 1.529, 20.624], [6.455, 3.039, 20.54], [6.455, 4.489, 18.344], [4.303, -0.02, 22.757], [4.302, 1.51, 24.903], [6.455, 3.034, 24.871], [6.455, 4.55, 22.712], [4.301, -0.008, 27.06], [4.303, 1.503, 29.218], [6.455, 3.027, 29.182], [6.455, 4.549, 27.031], [4.303, -0.008, 31.386], [4.302, 1.456, 33.571], [6.455, 2.945, 33.41], [6.455, 4.551, 31.333], [4.292, 5.962, 18.523], [4.304, 7.591, 20.585], [6.455, 9.12, 20.589], [6.455, 10.677, 18.489], [4.307, 6.081, 22.75], [4.305, 7.597, 24.905], [6.455, 9.119, 24.903], [6.455, 10.629, 22.752], [4.303, 6.073, 27.058], [4.304, 7.586, 29.217], [6.455, 9.112, 29.185], [6.455, 10.644, 27.047], [4.304, 6.075, 31.386], [4.304, 7.544, 33.567], [6.455, 9.03, 33.39], [6.455, 10.642, 31.327]]}, "run_times": ["r²SCAN+rVV10 relaxation of a strained layer in VASP, 2 runs (4 to 32 atoms): 54 to 1,534 s each on 16 vCPUs (AMD EPYC).", "r²SCAN and HSE06 levels of a strained layer in VASP, 2 runs (4 to 32 atoms): 94 to 3,051 s each on 16 vCPUs (AMD EPYC).", "r²SCAN levels of a strained layer, without and with spin–orbit coupling, in VASP, 2 runs (4 to 32 atoms): 46 to 728 s each on 16 vCPUs (AMD EPYC).", "r²SCAN relaxation of the superlattice in VASP (128 atoms): 2,552 s on 60 vCPUs (Intel Xeon)."]}